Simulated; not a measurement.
{"formula": "Pb2Pa2S7", "space_group": "Imm2", "property": "spin–orbit splittings at the band edges", "method": {"name": "r²SCAN with spin–orbit coupling", "program": "dft", "known_error": "In our tests on 11 semiconductors with no atom heavier than tellurium, r²SCAN's split-off energies were typically 5% under the measured ones (in Carrier and Wei, arXiv:cond-mat/0403409), while its gaps are usually too narrow, and its spin splittings have had only one test against measurement (Sakano et al., arXiv:1205.3005)."}, "notes": ["The bands, and so the gap, were made self-consistent with spin–orbit coupling, with no atom moved.", "Coordinates of k are in the reciprocal axes of the conventional cell.", "The remaining notes are on the crystal's structure and ground state.", "Few compounds of Pa have been made, so a missing competing phase is likelier than usual.", "Without spin–orbit coupling, the gap in r²SCAN of a compound of Pb, Bi or Po can be far wider than the real one, as it is in PbTe and Bi₂Te₃.", "With spin–orbit coupling a gap in r²SCAN is usually too narrow, so it needn't be nearer the real one than the gap without."], "structure": {"cell": {"a": 3.9, "b": 15.024, "c": 8.713}, "sites": [["Pb", "2a", 0, 0, 0], ["Pb", "2b", 0, 0.5, 0.0144], ["Pa", "4d", 0, 0.243, 0.24], ["S", "2a", 0, 0, 0.3032], ["S", "4d", 0, 0.1345, 0.7268], ["S", "4d", 0, 0.3161, 0.9327], ["S", "4d", 0, 0.344, 0.5549]], "relaxed_in": "r²SCAN", "starting_structure": "a calculated one from the Alexandria database"}, "values": {"r²SCAN_gap_without_the_coupling_eV": 0.71, "r²SCAN_gap_with_the_coupling_eV": 0.54, "valence_top_at": "Γ", "conduction_bottom_at": "zone-boundary point k = (0.5, 0.5, 0.5)", "valence_spin_splitting_meV": 0, "valence_spin_splitting_coefficient_α_eV_Å": "under 0.05", "conduction_spin_splitting_meV": 79}, "ground_state": {"method": "r²SCAN", "program": "dft", "energy_above_hull_meV_per_atom": 26, "magnetic_order": "none"}, "notes_on_the_results": {"notes": ["Without the coupling, neither edge is a threefold level that lies clear of the other bands, so no split-off energy is given.", "Spins at the valence edge: the band's two branches lie within 1 meV of each other. Near Γ they have no splitting that is linear in k, or one with a coefficient under 0.05 eV Å. The fit gives about 0.040, which is too small to be resolved here.", "Spins at the conduction edge: the next level's spin isn't opposed to the edge's. The edge and the nearest level with an opposed spin lie 79 meV apart, with their spins along [0 0 1]. The edge is a valley away from the k-points at which time reversal makes them meet, so it has no linear coefficient. Of such points the band comes nearest to the edge at the zone-boundary point k = (0.5, 0, 0.5), 32 meV higher, near which its branches part by 2αk, with α of 0.26 eV Å along [0 1 0], 0.11 along [1 0 −3], and next to nothing at right angles to both."]}, "run_times": {"this_property": ["r²SCAN+SOC single point with band energies (11 atoms, 64 k-points, with a search for the band edges over many further k-points): 54 s on 16 vCPUs (Intel Xeon)."]}}